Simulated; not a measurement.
{"formula": "KAg2LaCl6", "space_group": "R3", "property": "refractive index and optical absorption", "method": {"name": "r²SCAN+rVV10 by independent particles, moved to HSE06's gap, without excitons, local fields, phonons or spin–orbit coupling", "program": "dft", "known_error": "In our tests on 54 crystals with direct gaps over 1.2 eV, it missed the refractive index measured below the gap by 3% on average, while Abbe numbers were about a quarter too high, and absorption near the edge was often only half the measured."}, "notes": ["r²SCAN+rVV10 misplaces the f levels of La, so the transitions from or to them are unreliable.", "The onsets share the error of HSE06's gap. In our tests on 80 compounds of Cu or Ag, HSE06 missed the measured gap by 0.35 eV on average, and was usually too narrow.", "The remaining notes are on the crystal's structure and ground state.", "r²SCAN+rVV10 puts Cu's and Ag's filled d levels too high, so such a compound's gap is typically 1 to 2 eV too narrow, and can close."], "structure": {"cell": {"a": 7.092, "c": 19.1}, "sites": [["K", "3a", 0, 0, 0], ["Ag", "3a", 0, 0, 0.1996], ["Ag", "3a", 0, 0, 0.7104], ["La", "3a", 0, 0, 0.5145], ["Cl", "9b", 0.0209, 0.6831, 0.7812], ["Cl", "9b", 0.0725, 0.3452, 0.2788]], "relaxed_in": "r²SCAN+rVV10", "starting_structure": "a calculated one from the Alexandria database"}, "values": {"refractive_index_at_long_wavelengths": 1.8, "electronic_permittivity": 3.23, "refractive_index_at_589_nm": 1.83, "birefringence_at_long_wavelengths": 0.004, "birefringence_at_589_nm": 0.004, "abbe_number": 32, "onset_of_direct_absorption_at_1_per_μm_eV": 4.36, "onset_above_band_gap_eV": 0.41, "onset_of_direct_absorption_at_10_per_μm_eV": 5.18, "direct_absorption_at_589_nm_per_μm": 0, "efficiency_of_an_ideal_solar_cell_0.5_μm_thick_by_direct_absorption_percent": 0.0}, "ground_state": {"method": "r²SCAN+rVV10", "program": "dft", "energy_above_hull_meV_per_atom": 81, "magnetic_order": "none"}, "notes_on_the_results": {"notes": ["Every transition is moved up by 1.02 eV, which makes the least direct gap 3.96 eV, as in HSE06. That is also its band gap, to within 0.02 eV.", "The transition across r²SCAN+rVV10's least direct gap, at Γ, is weak: its Kane energy 2|p|²/m is 0.01 eV, as a mean over polarisations (0.02 across c and 0.00 along c). That is summed over the 2 transitions within about 0.03 eV of the lowest. The first transition at that point whose mean Kane energy is 1 eV or more lies 2.22 eV higher.", "Direct absorption that is under 1 per μm, but can still matter in a thick piece, begins at the least direct gap of 3.96 eV.", "Up to 11 eV, the mean ε₂, smoothed by 0.1 eV, has a peak of 4.2 at 9.7 eV.", "The remaining notes are on the crystal's structure and ground state.", "The crystal's relaxation began in space group P1 with 10 atoms in the primitive cell, and ended within 0.03 Å of the higher symmetry of space group R3."]}, "run_times": {"this_property": ["HSE06 single point with band energies (10 atoms, 48 k-points, bands at 5 k-points): 1.8 min on 16 vCPUs (Intel Xeon).", "r²SCAN+rVV10 single point with independent-particle optics (10 atoms, 4×4×4 k-mesh, 112 bands, k·p interpolation between the k-points): 1.9 min on 4 vCPUs (Intel Xeon).", "r²SCAN+rVV10 single point with independent-particle optics (10 atoms, 4×4×4 k-mesh, 1 k-point for the optics, 34 empty bands): 89 s on 4 vCPUs (Intel Xeon).", "Together these used 43 vCPU-minutes."]}}